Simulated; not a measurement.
{"formula": "Ga2O3", "space_group": "R-3c", "property": "Bader charges", "method": {"name": "r²SCAN, with Bader's analysis of the density", "program": "our DFT code", "known_error": "In our tests on over 100 crystals, our DFT code's and VASP's mean charges of an element differed by 0.01 e in the median, and by about 0.3 e at most, in perchlorates, where our DFT code's match a calculation with all the electrons."}, "notes": ["A Bader charge is not an oxidation state: in a salt it's usually smaller, and in an alloy it also counts how the atoms share the space.", "Our own script averages the atoms' charges, and gives any maximum of the density on a bond between two like atoms of a non-metal or metalloid to those atoms.", "The remaining notes are on the crystal's structure and ground state.", "The measured crystal that matches it was made under high pressure, and may be only metastable at normal pressure.", "A real form can lie above another if it is made at high pressure or temperature. DFT can also misrank two forms, as r²SCAN puts rutile above anatase, and hcp Co above bcc.", "The gap in r²SCAN is typically 20 to 30% too narrow, by our tests."], "caution": "The crystal's structure or ground state is in some doubt; see the notes after the results.", "values": {"mean_charges_e": {"Ga": 2.0, "O": -1.34}, "mean_basin_volumes_Å3": {"Ga": 7.1, "O": 11.3}}, "structure": {"cell": {"a": 4.984, "c": 13.443}, "sites": [["Ga", "12c", 0, 0, 0.1446], ["O", "18e", 0.3036, 0, 0.25]], "relaxed_in": "r²SCAN", "starting_structure": "a measured one from the Crystallography Open Database"}, "ground_state": {"method": "r²SCAN", "program": "our DFT code", "energy_above_hull_meV_per_atom": 18, "magnetic_order": "none"}, "notes_on_the_results": {"notes": ["The remaining notes are on the crystal's structure and ground state.", "The crystal lies 18 meV per atom above another structure of this formula, a measured one (COD 2004987) in space group C2/m."]}, "run_times": {"this_property": ["Our DFT code, r²SCAN single point with Bader charges (10 atoms, 432 k-points): 16 s on 4 vCPUs (AMD EPYC)."]}}